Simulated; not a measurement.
{"formula": "Ti4Mn2Ge5", "space_group": "Ibam", "property": "relaxed structure and formation energy", "method": {"name": "r²SCAN", "program": "dft", "known_error": "On magnetic metals in our tests, it missed measured formation enthalpies by 0.08 eV per atom and volumes by 2% on average. Its competing phases and elements may have used any of our builds. Put on one zero, their energies agreed within 0.13 meV per atom in nine of ten, but about one magnetic run in fifty ended in another state."}, "notes": ["A learned potential took the relaxation's first steps, and DFT finished it. No distortion of lower symmetry was looked for, except any that an order of spins or orbitals brings, so the crystal may be unstable against one.", "The hull is built from a list of measured and predicted phases of these elements, in the same method. Most of those were relaxed by a learned potential and then loosely by DFT, which in a few left the potential's cell as it was.", "In our tests the cohesive energies of 22 transition metals missed by 0.4 eV per atom on average, and a compound carries its elements' errors in proportion.", "The states at the Fermi level are averaged over about 0.1 eV.", "A label such as Ti1 counts that element's sites, in the structure's order.", "The formation energy is relative to ω-Ti (lower in r²SCAN than its usual form), antiferromagnetic δ-Mn (lower in r²SCAN than its usual form) and diamond Ge.", "Our list of phases has no other structure of this formula, so none was compared.", "r²SCAN can give a metal moments that are too large, or that the real one lacks, and can choose the wrong order."], "values": {"formation_energy_eV_per_atom": -0.542, "energy_above_hull_meV_per_atom": 16, "cohesive_energy_eV_per_atom": 4.6, "band_gap_eV": 0.0, "states_at_fermi_level_per_eV_per_atom": 0.5, "unenhanced_sommerfeld_coefficient_mJ_per_K2_per_mol_of_atoms": 1.19, "density_g_per_cm3": 6.64, "volume_Å3_per_atom": 15.11, "magnetic_order": "antiferromagnetic", "kind_of_order_is_decided_in_this_method": true, "net_moment_μB_per_formula_unit": 0.0, "dimensions_of_bonding": 3, "is_polar": false, "nearest_neighbours_Å": {"Mn–Ge": 2.49, "Ti–Ge": 2.52, "Ge–Ge": 2.55}, "neighbours": {"Ti1": "7 Ge at 2.61 to 2.90 Å, 5 Ti (2 at 3.07, 2 at 3.11 and 1 at 3.20 Å) and 2 Mn at 3.09 Å", "Ti2": "7 Ge (2 at 2.52, 3 at 2.63 and 2 at 2.81 Å), 5 Ti (2 at 3.11, 1 at 3.20 and 2 at 3.26 Å) and 2 Mn at 3.18 Å", "Mn": "6 Ge (2 at 2.49, 2 at 2.54 and 2 at 2.70 Å), 2 Mn at 2.55 Å and 4 Ti (2 at 3.09 and 2 at 3.18 Å)", "Ge1": "2 Ge at 2.55 Å and 8 Ti (4 at 2.63 and 4 at 2.78 Å)", "Ge2": "2 Mn at 2.49 Å, 5 Ti at 2.52 to 2.81 Å and 3 Ge (1 at 2.84 and 2 at 2.94 Å)", "Ge3": "5 Ti at 2.52 to 2.90 Å, 4 Mn (2 at 2.54 and 2 at 2.70 Å) and 2 Ge at 2.95 Å"}, "lowest_mixture_of_other_formulas": [{"formula": "TiMnGe", "space_group": "P-62m", "share_of_atoms": 0.545, "formation_energy_eV_per_atom": -0.582, "structure_is_from": "the Materials Project"}, {"formula": "Ti5Ge4", "space_group": "Pnma", "share_of_atoms": 0.327, "formation_energy_eV_per_atom": -0.737, "structure_is_from": "the Materials Project"}, {"formula": "Ge", "share_of_atoms": 0.127}], "energy_above_that_mixture_meV_per_atom": 16}, "structure": {"cell": {"a": 7.912, "b": 16.465, "c": 5.104}, "sites": [["Ti", "8j", 0.1083, 0.141, 0], ["Ti", "8j", 0.2392, 0.4382, 0], ["Mn", "8g", 0, 0.3041, 0.25], ["Ge", "4a", 0, 0, 0.25], ["Ge", "8j", 0.0928, 0.5739, 0], ["Ge", "8j", 0.2009, 0.7881, 0]], "relaxed_in": "r²SCAN", "before_relaxation": {"source": "a calculated one from the Alexandria database", "space_group": "Ibam", "cell": {"a": 7.86, "b": 16.427, "c": 5.107}, "sites": [["Ti", "8j", 0.1042, 0.1426, 0], ["Ti", "8j", 0.239, 0.4364, 0], ["Mn", "8g", 0, 0.3055, 0.25], ["Ge", "4a", 0, 0, 0.25], ["Ge", "8j", 0.0956, 0.574, 0], ["Ge", "8j", 0.2037, 0.7848, 0]]}}, "notes_on_the_results": {"notes": ["The relaxed crystal is itself among the listed phases, one built by analogy with a form of Ti₄Cr₂Ge₅."]}, "run_times": {"relaxation_and_ground_state": ["The learned potential PET-OMat, first guess at the structure, which DFT may not use (22 atoms): 14 s on 4 vCPUs (AMD EPYC).", "r²SCAN single point (22 atoms, 36 k-points, spin-polarised): 61 s on 4 vCPUs (Intel Xeon).", "r²SCAN single point, 23 runs: from 13 s (22 atoms, 135 k-points, spin-polarised, light settings) to 2.6 min (44 atoms, 120 k-points, spin-polarised, light settings) on 16 vCPUs, summing to 26 min.", "r²SCAN relaxation, 3 runs (spin-polarised, 6 steps): from 39 s (22 atoms, 135 k-points) to 91 s (44 atoms, 64 k-points) on 16 vCPUs (AMD EPYC), summing to 3.0 min.", "r²SCAN single point with band energies (44 atoms, 140 k-points, bands at 100 k-points, spin-polarised): 4.3 min on 16 vCPUs (Intel Xeon).", "Together these used 8.8 vCPU-hours."]}}